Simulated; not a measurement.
{"formula": "Ba2InSb2", "space_group": "Cmc2_1", "property": "optical response and colour of a metal", "method": {"name": "r²SCAN+rVV10", "program": "dft", "known_error": "In our tests on 21 metals, its reflectance near 633 nm missed the measured one by 4 percentage points in the median, but by 19 to 28 in copper, TiN and AuAl₂, and in an earlier test by 38 in VN."}, "notes": ["The spectrum is that of independent particles, without local fields or spin–orbit coupling. The free electrons' damping isn't calculated, but taken as 0.1 eV. The transitions between bands are smeared by 0.1 eV, and their lifetimes, which would smooth peaks and dips, are left out.", "A reflectance is a flat surface's at normal incidence, and the colour is that of its mirror reflection in daylight. They and ε are means over polarisations. The film is free-standing and has that mean ε, and the sunlight is AM1.5G. The sphere is far smaller than the wavelength, and a value for a range is a mean over photon energy.", "The lowest plasmon is taken as the first energy at which ε₁ rises through zero with an ε₂ under 2, or under 5 if that zero is sharp. The strongest peak of energy loss can lie far higher. Over 8 eV ε₁ often grazes zero, so the plasmon can be many eV wide, and another zero could have counted. Its energy hasn't been tested against measurement."], "structure": {"cell": {"a": 4.783, "b": 17.908, "c": 9.274}, "sites": [["Ba", "4a", 0, 0.0375, 0], ["Ba", "4a", 0, 0.1981, 0.3616], ["In", "4a", 0, 0.408, 0.145], ["Sb", "4a", 0, 0.1758, 0.7361], ["Sb", "4a", 0, 0.4451, 0.786]], "relaxed_in": "r²SCAN+rVV10", "starting_structure": "a calculated one from the Alexandria database"}, "values": {"unscreened_plasma_energy_of_free_electrons_eV": 1.79, "least_unscreened_plasma_energy_over_polarisations_eV": 1.04, "polarisation_of_plasmon_and_onset": "along c", "lowest_plasmon_eV": 10.4, "interband_onset_eV": 0.32, "reflectance_percent": {"450 nm": 41, "550 nm": 37, "633 nm": 33, "650 nm": 33}, "permittivity_at_633_nm": {"ε1": 10, "ε2": 7.2}, "interband_ε2": {"0.5 eV": 4.3, "0.75 eV": 3.7, "1 eV": 6.7, "1.25 eV": 6.9, "1.5 eV": 8.0, "2 eV": 7.2, "3 eV": 14, "5 eV": 5.9}, "colour_CIELAB": {"L*": 67, "a*": -2, "b*": -5, "C*": 5}, "sunlight_absorbed_by_an_opaque_piece_percent": 64, "daylight_through_a_10_nm_film_percent": 39, "width_of_hyperbolic_range_eV": 0.24, "absorption_of_a_small_sphere_in_water_um2_per_um3": {"400 to 700 nm": 10, "700 to 1350 nm": 4.7}, "mean_interband_ε2_from_800_to_2500_nm": 6.0}, "ground_state": {"method": "r²SCAN+rVV10", "program": "dft", "energy_above_hull_meV_per_atom": 85, "magnetic_order": "none"}, "notes_on_the_results": {"notes": ["The free electrons' plasma energy is 1.79 eV (1.2 along a, 1.0 along b and 2.7 along c). The plasmon is given for light polarised along c, where the crystal conducts best. That polarisation's ε₁ first rises through zero at 0.68 eV, but with an ε₂ of 5.0 that is too damped to count as a plasmon. With such a loss a zero counts only if its width is under a fifth of its energy, and this one's width is 0.20 eV, which depends on the assumed damping. The lowest zero that is sharp, or has little loss, is the plasmon at 10.40 eV.", "Up to 8 eV, the mean ε₂ of the transitions between bands has a local peak of 14 at 3.1 eV. For light polarised along c, the ε₂ of the transitions between bands first reaches 1 at 0.32 eV. A clear window, in which it stays under 1 just above the plasmon, is looked for only where the plasmon lies under 5 eV.", "At 633 nm, depending on the polarisation, it reflects 36% along a, 34% along b and 29% along c, a contrast of 7 points.", "Between 0.5 and 5 eV, a small sphere of it in water absorbs with its most prominent peak at 0.63 eV, where its cross-section for each volume is 5.1 μm² per μm³ and ε is −2.7 + 5.5i for the polarisation that absorbs most. By 5 eV that cross-section has risen further, to 81. The sphere's plasmon needs ε₁ near −3.5 and a small ε₂.", "From 0.33 eV to 0.57 eV the crystal is hyperbolic: ε₁ is negative for one polarisation and positive for another, and in both larger in size than ε₂. The loss matters least at 0.39 eV, where ε is 8.7 + 3.7i along a, 10 + 7.0i along b and −29 + 13i along c. Its lower end is set by the positive ε₁, and just beyond it ε is 7.7 + 7.8i along b. Its upper end is set by the negative ε₁, and just beyond it ε is −5.8 + 6.2i along c."]}, "run_times": {"this_property": ["r²SCAN+rVV10 single point with independent-particle optics (10 atoms, 160 k-points, 80-point k-mesh for the optics, 188 bands, k·p interpolation between the k-points): 3.0 min on 4 vCPUs (AMD EPYC)."]}}